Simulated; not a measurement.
{"formula": "Nb2Mn21B6", "space_group": "Fm-3m", "property": "plasma frequency and Fermi velocity", "method": {"name": "r²SCAN", "program": "The DFT code and BoltzTraP2 26.3.1", "known_error": "In our tests on 28 metals, its plasma frequencies missed the measured ones by 13% in the median and were mostly too high, most of all in the magnets Fe and FeSn, at 1.7 and 2.6 times the measured."}, "notes": ["BoltzTraP2 interpolated the bands from 280 irreducible k-points. The sums over the Fermi surface are at 300 K, without spin–orbit coupling, averaged over magnetic domains. The plasma frequency is Drude's, unscreened. All electrons are taken to have one mean free path λ, which isn't calculated. Correlations that make electrons heavier are left out.", "These are the figures of the magnetic order that is given, and can change much with that order.", "The remaining notes are on the crystal's structure and ground state.", "r²SCAN can give a metal moments that are too large, or that the real one lacks, and can choose the wrong order.", "r²SCAN's large moments on Mn made several metals' volumes over 5% too large in our tests."], "caution": "The crystal's structure or ground state is in some doubt; see the notes after the results.", "values": {"plasma_frequency_eV": 1.15, "rms_fermi_velocity_1e5_m_per_s": 0.95, "resistivity_times_mean_free_path_1e-16_ohm_m2": 39.4, "spin_polarisation_of_current_percent": -12}, "structure": {"cell": {"a": 10.949}, "sites": [["Nb", "8c", 0.25, 0.25, 0.25], ["Mn", "4a", 0, 0, 0], ["Mn", "32f", 0.3842, 0.3842, 0.3842], ["Mn", "48h", 0, 0.1718, 0.1718], ["B", "24e", 0.2799, 0, 0]], "relaxed_in": "r²SCAN", "starting_structure": "a calculated one from the Alexandria database"}, "ground_state": {"method": "r²SCAN", "program": "dft", "energy_above_hull_meV_per_atom": 91, "magnetic_order": "ferrimagnetic", "kind_of_order_is_decided_in_this_method": false}, "notes_on_the_results": {"notes": ["The mean plasma frequency is 0.76 eV for the majority spin and 0.86 eV for the minority spin, which add in squares. In these sums the two spins have 0.37 and 0.26 states per eV and atom, with root-mean-square velocities of 0.82 and 1.12 × 10⁵ m/s. With one relaxation time, the current's spin polarisation is 12%, in favour of the minority spin.", "The remaining notes are on the crystal's structure and ground state.", "The magnetic order is undecided, since the lowest states are too close to rank with confidence.", "A non-collinear magnetic order, of which none was calculated, is likely to be lower.", "In its magnetic order, a distortion strains the crystal by up to 0.7% and shifts atoms by up to 0.08 Å, which is averaged out in the structure that is given."]}, "run_times": {"this_property": ["r²SCAN single point with band energies, 8 runs (29 atoms, 300 k-points, spin-polarised): from 2.3 min (bands at 125 k-points) to 4.3 min (bands at 160 k-points) on 16 vCPUs (Intel Xeon), summing to 28 min.", "BoltzTraP2, band interpolation and Boltzmann transport, 3 runs (29 atoms): from 6 s (23 bands, 125 irreducible k-points) to 10 s (24 bands, 280 irreducible k-points) on 4 vCPUs (AMD EPYC), summing to 23 s.", "Together these used 7.5 vCPU-hours."]}}